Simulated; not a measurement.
{"formula": "Na2HfSe2S", "space_group": "C2/m", "property": "effective masses", "method": {"name": "r²SCAN without spin–orbit coupling or phonons, as the bare bands' conductivity masses, averaged over each edge's carriers at 300 K", "program": "The DFT code and BoltzTraP2 26.3.1", "known_error": "In our tests against HSE06 with spin–orbit coupling, r²SCAN's mean masses were 8% off for the electrons of 12 semiconductors and 13% off for the holes of nine, which were mostly too light."}, "notes": ["A carrier's mass is the harmonic mean over directions.", "The distance to the next band is the least at one k-point, among the states within 0.1 eV of the edge.", "Coordinates of k are in the reciprocal axes of the conventional cell.", "The remaining notes are on the crystal's structure and ground state.", "The gap in r²SCAN is typically 20 to 30% too narrow, by our tests."], "values": {"electron_mass_mₑ": 0.69, "electron_masses_by_direction_mₑ": {"along b": 0.51, "at 7° from [101]": 0.57, "at 5° from [10−1]": 1.6}, "electron_density_of_states_mass_mₑ": 0.73, "effective_density_of_conduction_states_at_300_K_per_cm3": 1.6e+19, "conduction_bottom_at": "zone-boundary point k = (0, 1, 0)", "distance_to_the_next_conduction_band_eV": 0.3, "hole_mass_mₑ": 0.8, "hole_masses_by_direction_mₑ": {"along a": 0.36, "along b": 1.8, "normal to the ab plane": 2.2}, "hole_density_of_states_mass_mₑ": 1.6, "effective_density_of_valence_states_at_300_K_per_cm3": 5.3e+19, "valence_top_at": "Γ", "distance_to_the_next_valence_band_eV": 0.03}, "structure": {"cell": {"a": 6.858, "b": 11.75, "c": 7.118, "beta": 108.7}, "sites": [["Na", "2a", 0, 0, 0], ["Na", "2d", 0, 0.5, 0.5], ["Na", "4g", 0, 0.3479, 0], ["Hf", "4h", 0, 0.1619, 0.5], ["Se", "8j", 0.2441, 0.1807, 0.2729], ["S", "4i", 0.206, 0, 0.7144]], "relaxed_in": "r²SCAN", "starting_structure": "a calculated one from the Open Quantum Materials Database"}, "ground_state": {"method": "r²SCAN", "program": "dft", "energy_above_hull_meV_per_atom": 4, "magnetic_order": "none"}, "notes_on_the_results": {"notes": ["The valence band comes within 0.02 eV of its top at the zone-boundary point k = (0, 1, 0) too."]}, "run_times": {"this_property": ["r²SCAN single point with band energies, 6 runs (12 atoms, 32 k-points): from 6 s (bands at 63 k-points) to 34 s (bands at 320 k-points) on 16 vCPUs, summing to 1.9 min.", "BoltzTraP2, band interpolation and Boltzmann transport (12 atoms, 5 bands, 683 irreducible k-points): 32 s on 4 vCPUs (AMD EPYC).", "Together these used 32 vCPU-minutes."]}}